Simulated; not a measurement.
{"material": "amorphous Sc₀.₉Mg₀.₁O₁.₂₄N₀.₁₄ on GaP", "family": "amorphous insulators on silicon, germanium and other cubic channels", "design": {"channel": "GaP", "host": "Sc", "guest": "Mg", "share": 0.1, "nitrogen": 0.1}, "what": "one periodic stack of amorphous Sc₀.₉Mg₀.₁O₁.₂₄N₀.₁₄ and GaP(001), with two interfaces", "formula": "Ga48Mg5Sc48N8O77P40", "method": "A stack is periodic, with two abrupt interfaces on GaP(001), and has no native oxide, interlayer, hydrogen or fixed charge. Both of the channel's faces end in Ga. The insulator has just enough extra anions to take the electrons of the faces' cut bonds. The insulator was melted and quenched between the faces by the learned potential PET-MAD, with every mass set to 25 u, under restraints that keep the channel whole, its back bonds free of anions, the anions apart and the film unpolarised. Then r²SCAN relaxed it for up to about eight steps at one k-point, with the channel's inner planes held, and lined up the two sides by the potentials at their atoms. The insulator's edges are medians over 6 cells of the glass alone, which PET-MAD quenched and r²SCAN relaxed. They are from PBE0 with 1/ε∞ of exact exchange, in one snapshot of PET-MAD's zero-point and 300 K vibrations. The channel's edges are HSE06's at r²SCAN's lattice, with the valence edge raised as spin–orbit coupling raises r²SCAN's. The code is our DFT code, but for the channel's lattice and spin–orbit shift and the glass's ε∞, which are VASP's.", "check_against_measurements": {"summary": "This method failed its check, against internal photoemission from one group on 12 channels and photoemission from seven groups on silicon. Between channels, a change in the insulator's conduction edge over the channel's valence edge was 0.68 eV off (root mean square), where 0.5 was allowed and predicting no change gives 0.70. A change of insulator was 0.69 eV off for electrons, against 0.64, and 0.87 for holes, against 0.92. Without silica, both were about twice as far off as predicting no change. Against internal photoemission, the conduction edges of insulators other than silica lay 0.5 eV too low on silicon, on average, and 0.5 eV too high on germanium. Barriers for holes were 0.7 eV too high on average, and Al₂O₃'s and HfO₂'s on silicon 0.9 to 2.3 eV too high. Nine of the alloy channels weren't compared, SiGe among them. The channel's gap, which the barrier for electrons subtracts, is unchecked, as are the density, the permittivity and the bonds.", "properties": {}}, "caveats": ["The potential feels no long-range field, and it sets where the ions near the interface end up, and so the interface's dipole. Melting eight pairs again in r²SCAN moved their mean barriers by up to 0.7 eV, and the standard errors leave that out.", "A stack has a gap if r²SCAN gives it over 0.3 eV at its one k-point. The others are averaged in, and the mean is unsound if they are the majority.", "By our own rule, a cell is partly crystallised if its cations' strongest Bragg peak is over half a perfect crystal's. Glassy ones have 0.15 to 0.4 of it, and some lie between.", "The hybrid's gaps of these glasses can miss those of real films by about 2 eV either way. Silica's is 9.9 eV against a measured 8.9 (Afanas'ev and Stesmans, 2000)."], "this_stack": {"electron_barrier_ev": 1.133, "hole_barrier_ev": 1.439, "r2scan_gap_at_one_k_point_ev": 2.214}, "mean_of_all_stacks": {"electron_barrier_ev": 1.197, "hole_barrier_ev": 1.375, "percent_with_a_gap": 100.0}, "partly_crystallised": false, "strongest_bragg_peak_of_the_cations": 0.333, "mean_atom_of_the_channel_faces": {"bonds_to_insulator_anions": 1.938, "bonds_to_insulator_cations": 0.188, "bonds_along_the_face": 0.0, "share_with_under_four_bonds": 0.062}, "largest_force_left_ev_angstrom": 0.181, "quench_ps": 14.1, "structure_from_learned_potential": {"lattice_angstrom": [[10.9, 0.0, 0.0], [0.0, 10.9, 0.0], [0.0, 0.0, 30.432]], "sites_fractional": [["Ga", 0.0109, 0.031, 0.4563], ["Ga", 0.2426, 0.2284, 0.4459], ["Ga", 0.971, 0.4623, 0.4478], ["Ga", 0.2851, 0.7974, 0.4423], ["Ga", 0.5185, 0.0223, 0.4498], ["Ga", 0.739, 0.2409, 0.4501], ["Ga", 0.5008, 0.5287, 0.4463], ["Ga", 0.7393, 0.7308, 0.4447], ["P", 0.1257, 0.37, 0.4048], ["P", 0.3815, 0.124, 0.4016], ["P", 0.1196, 0.8894, 0.4065], ["P", 0.3732, 0.6381, 0.4007], ["P", 0.616, 0.3757, 0.4062], ["P", 0.8761, 0.1275, 0.4051], ["P", 0.6307, 0.8788, 0.4039], ["P", 0.8796, 0.6177, 0.4039], ["Ga", 0.0005, 0.2488, 0.3583], ["Ga", 0.2495, 0.0016, 0.3583], ["Ga", 0.0035, 0.7522, 0.3602], ["Ga", 0.2485, 0.501, 0.359], ["Ga", 0.5009, 0.2533, 0.3582], ["Ga", 0.7551, 0.0009, 0.3589], ["Ga", 0.5057, 0.7557, 0.3572], ["Ga", 0.7464, 0.4968, 0.3595], ["P", 0.125, 0.125, 0.3134], ["P", 0.375, 0.375, 0.3134], ["P", 0.125, 0.625, 0.3134], ["P", 0.375, 0.875, 0.3134], ["P", 0.625, 0.125, 0.3134], ["P", 0.875, 0.375, 0.3134], ["P", 0.625, 0.625, 0.3134], ["P", 0.875, 0.875, 0.3134], ["Ga", 0.0, 0.0, 0.2686], ["Ga", 0.25, 0.25, 0.2686], ["Ga", 0.0, 0.5, 0.2686], ["Ga", 0.25, 0.75, 0.2686], ["Ga", 0.5, 0.0, 0.2686], ["Ga", 0.75, 0.25, 0.2686], ["Ga", 0.5, 0.5, 0.2686], ["Ga", 0.75, 0.75, 0.2686], ["P", 0.125, 0.375, 0.2239], ["P", 0.375, 0.125, 0.2239], ["P", 0.125, 0.875, 0.2239], ["P", 0.375, 0.625, 0.2239], ["P", 0.625, 0.375, 0.2239], ["P", 0.875, 0.125, 0.2239], ["P", 0.625, 0.875, 0.2239], ["P", 0.875, 0.625, 0.2239], ["Ga", 0.0, 0.25, 0.1791], ["Ga", 0.25, 0.0, 0.1791], ["Ga", 0.0, 0.75, 0.1791], ["Ga", 0.25, 0.5, 0.1791], ["Ga", 0.5, 0.25, 0.1791], ["Ga", 0.75, 0.0, 0.1791], ["Ga", 0.5, 0.75, 0.1791], ["Ga", 0.75, 0.5, 0.1791], ["P", 0.125, 0.125, 0.1343], ["P", 0.375, 0.375, 0.1343], ["P", 0.125, 0.625, 0.1343], ["P", 0.375, 0.875, 0.1343], ["P", 0.625, 0.125, 0.1343], ["P", 0.875, 0.375, 0.1343], ["P", 0.625, 0.625, 0.1343], ["P", 0.875, 0.875, 0.1343], ["Ga", 0.0099, 0.9942, 0.0882], ["Ga", 0.2524, 0.2472, 0.0871], ["Ga", 0.0067, 0.4908, 0.0897], ["Ga", 0.2511, 0.7519, 0.0878], ["Ga", 0.5033, 0.0021, 0.0894], ["Ga", 0.7458, 0.2499, 0.088], ["Ga", 0.5029, 0.498, 0.0883], ["Ga", 0.7608, 0.7369, 0.0913], ["P", 0.1176, 0.362, 0.0403], ["P", 0.3905, 0.1338, 0.0421], ["P", 0.1394, 0.8791, 0.0383], ["P", 0.3722, 0.619, 0.0443], ["P", 0.6321, 0.3829, 0.0395], ["P", 0.8689, 0.1106, 0.0458], ["P", 0.6342, 0.8646, 0.0493], ["P", 0.8872, 0.6136, 0.0447], ["Ga", 0.9807, 0.2298, 0.9974], ["Ga", 0.3024, 0.9877, 0.9955], ["Ga", 0.0098, 0.7381, 0.9988], ["Ga", 0.236, 0.5027, 0.9988], ["Ga", 0.4924, 0.28, 0.9927], ["Ga", 0.7992, 0.9329, 0.0095], ["Ga", 0.5088, 0.7449, 0.0062], ["Ga", 0.7897, 0.4743, 0.9942], ["N", 0.5279, 0.558, 0.7924], ["O", 0.8849, 0.0874, 0.6403], ["Sc", 0.9352, 0.4297, 0.9111], ["O", 0.221, 0.7438, 0.494], ["Sc", 0.2218, 0.8434, 0.6161], ["Mg", 0.5402, 0.6392, 0.7287], ["O", 0.3554, 0.2287, 0.5817], ["O", 0.2864, 0.8072, 0.9107], ["O", 0.6357, 0.6151, 0.4686], ["O", 0.8864, 0.8403, 0.7189], ["Sc", 0.7124, 0.7069, 0.6364], ["Sc", 0.2187, 0.9077, 0.8593], ["Sc", 0.2285, 0.1445, 0.5413], ["O", 0.4235, 0.4511, 0.6148], ["O", 0.5312, 0.4993, 0.8755], ["Sc", 0.6752, 0.9595, 0.8628], ["O", 0.9533, 0.9977, 0.7956], ["Sc", 0.7284, 0.2128, 0.9058], ["Sc", 0.4118, 0.4219, 0.7619], ["Sc", 0.9571, 0.8471, 0.6565], ["N", 0.7277, 0.0741, 0.7199], ["Sc", 0.9172, 0.4062, 0.8096], ["O", 0.7769, 0.526, 0.8115], ["Sc", 0.0247, 0.5755, 0.6345], ["Sc", 0.1857, 0.4007, 0.8577], ["Sc", 0.7034, 0.887, 0.734], ["O", 0.0339, 0.5222, 0.8541], ["Sc", 0.1197, 0.3642, 0.7204], ["N", 0.8437, 0.3151, 0.8693], ["O", 0.3681, 0.752, 0.6567], ["O", 0.2964, 0.9818, 0.5666], ["O", 0.5951, 0.6743, 0.5819], ["Sc", 0.7457, 0.9726, 0.5137], ["Sc", 0.8855, 0.6587, 0.7387], ["O", 0.0367, 0.514, 0.5007], ["O", 0.4069, 0.902, 0.4726], ["O", 0.7618, 0.7836, 0.8663], ["O", 0.2695, 0.4946, 0.8034], ["Sc", 0.6793, 0.2171, 0.5597], ["O", 0.4596, 0.0697, 0.7562], ["O", 0.0364, 0.116, 0.9568], ["O", 0.358, 0.3972, 0.9747], ["O", 0.0533, 0.6591, 0.5732], ["Sc", 0.3833, 0.1798, 0.7102], ["O", 0.8458, 0.7997, 0.6014], ["O", 0.8558, 0.3542, 0.4768], ["Sc", 0.3973, 0.6105, 0.84], ["Sc", 0.1111, 0.095, 0.6557], ["Mg", 0.3679, 0.085, 0.6167], ["O", 0.8579, 0.2418, 0.5634], ["Sc", 0.9214, 0.4141, 0.5409], ["Sc", 0.4676, 0.8233, 0.9184], ["O", 0.5826, 0.712, 0.9519], ["Sc", 0.9498, 0.1515, 0.8381], ["Sc", 0.4395, 0.6349, 0.6127], ["Sc", 0.4396, 0.9183, 0.7933], ["O", 0.122, 0.0774, 0.8657], ["Sc", 0.8953, 0.7149, 0.5468], ["O", 0.0949, 0.1754, 0.588], ["Sc", 0.1694, 0.6738, 0.9036], ["O", 0.4828, 0.3251, 0.7023], ["O", 0.6467, 0.8659, 0.6663], ["N", 0.161, 0.4811, 0.669], ["Mg", 0.7578, 0.7199, 0.9323], ["O", 0.876, 0.6424, 0.6692], ["O", 0.991, 0.2535, 0.6926], ["O", 0.1092, 0.741, 0.6557], ["O", 0.4925, 0.8201, 0.7382], ["O", 0.0841, 0.2765, 0.8167], ["Sc", 0.66, 0.6819, 0.8152], ["O", 0.8477, 0.0305, 0.8822], ["O", 0.0079, 0.4937, 0.756], ["O", 0.6314, 0.1443, 0.8536], ["O", 0.3099, 0.0723, 0.9418], ["O", 0.3134, 0.7161, 0.5739], ["O", 0.5525, 0.3033, 0.7867], ["O", 0.0618, 0.9458, 0.6122], ["O", 0.4402, 0.5226, 0.5037], ["O", 0.3239, 0.2616, 0.4971], ["Sc", 0.1859, 0.6011, 0.5333], ["O", 0.8071, 0.5568, 0.5465], ["O", 0.8665, 0.3304, 0.9681], ["Sc", 0.4008, 0.3736, 0.5407], ["O", 0.6004, 0.5787, 0.6653], ["O", 0.2737, 0.2691, 0.755], ["O", 0.711, 0.7024, 0.7511], ["N", 0.8831, 0.8399, 0.9684], ["O", 0.8477, 0.2277, 0.7841], ["O", 0.5957, 0.3755, 0.5475], ["O", 0.9536, 0.4242, 0.6072], ["Mg", 0.339, 0.8443, 0.5283], ["Sc", 0.6288, 0.4211, 0.8275], ["Sc", 0.9208, 0.8536, 0.8417], ["O", 0.4124, 0.8672, 0.9821], ["Sc", 0.6901, 0.0642, 0.6535], ["O", 0.1382, 0.1229, 0.4791], ["O", 0.3783, 0.0134, 0.8483], ["O", 0.6923, 0.2645, 0.6315], ["Sc", 0.2515, 0.156, 0.8157], ["N", 0.6463, 0.1163, 0.4845], ["O", 0.9283, 0.0061, 0.5111], ["Sc", 0.9042, 0.1152, 0.7343], ["O", 0.1612, 0.7234, 0.744], ["O", 0.8166, 0.5533, 0.9409], ["O", 0.9702, 0.7413, 0.7942], ["O", 0.2313, 0.442, 0.5619], ["Sc", 0.1762, 0.181, 0.9184], ["O", 0.7911, 0.7964, 0.4982], ["O", 0.2273, 0.7249, 0.8359], ["Sc", 0.6366, 0.1436, 0.7797], ["Sc", 0.2505, 0.3664, 0.6222], ["Sc", 0.4504, 0.9022, 0.6825], ["Sc", 0.6255, 0.5549, 0.5319], ["Sc", 0.123, 0.6185, 0.7974], ["O", 0.5689, 0.973, 0.9137], ["O", 0.0511, 0.0049, 0.7075], ["O", 0.048, 0.8362, 0.8874], ["Sc", 0.2449, 0.6425, 0.6951], ["O", 0.246, 0.2209, 0.6655], ["O", 0.2258, 0.9618, 0.79], ["O", 0.385, 0.5521, 0.7171], ["O", 0.5014, 0.7754, 0.8461], ["O", 0.7184, 0.0362, 0.5739], ["Sc", 0.079, 0.8889, 0.7576], ["O", 0.1239, 0.6217, 0.968], ["O", 0.5017, 0.0744, 0.658], ["Sc", 0.564, 0.399, 0.6535], ["O", 0.2796, 0.9777, 0.6594], ["N", 0.5517, 0.2582, 0.9345], ["O", 0.2892, 0.534, 0.8928], ["O", 0.6439, 0.9438, 0.797], ["Mg", 0.972, 0.9663, 0.9283], ["Sc", 0.4531, 0.1224, 0.8975], ["Sc", 0.4211, 0.398, 0.9117], ["O", 0.1, 0.349, 0.9162], ["Sc", 0.9443, 0.0644, 0.5764], ["Sc", 0.8827, 0.2779, 0.6347], ["N", 0.3197, 0.2614, 0.8721]]}, "structure_after_r2scan": {"lattice_angstrom": [[10.9, 0.0, 0.0], [0.0, 10.9, 0.0], [0.0, 0.0, 30.432]], "sites_fractional": [["Ga", 0.0053, 0.0335, 0.4544], ["Ga", 0.2403, 0.2304, 0.4474], ["Ga", 0.9592, 0.4724, 0.4493], ["Ga", 0.2839, 0.7977, 0.4416], ["Ga", 0.5114, 0.0253, 0.4506], ["Ga", 0.7367, 0.2416, 0.4508], ["Ga", 0.4984, 0.5261, 0.4482], ["Ga", 0.7324, 0.7261, 0.4473], ["P", 0.1224, 0.3768, 0.408], ["P", 0.3771, 0.1267, 0.4017], ["P", 0.1177, 0.89, 0.4061], ["P", 0.3743, 0.6378, 0.4012], ["P", 0.6142, 0.3766, 0.4067], ["P", 0.8721, 0.1303, 0.4041], ["P", 0.6288, 0.8799, 0.4059], ["P", 0.8718, 0.6206, 0.403], ["Ga", 0.0018, 0.252, 0.3592], ["Ga", 0.2485, 0.0015, 0.3582], ["Ga", 0.0022, 0.7519, 0.3601], ["Ga", 0.2478, 0.5011, 0.3597], ["Ga", 0.5003, 0.253, 0.3582], ["Ga", 0.7532, 0.9996, 0.359], ["Ga", 0.5061, 0.7558, 0.3578], ["Ga", 0.7441, 0.4958, 0.3591], ["P", 0.125, 0.125, 0.3134], ["P", 0.375, 0.375, 0.3134], ["P", 0.125, 0.625, 0.3134], ["P", 0.375, 0.875, 0.3134], ["P", 0.625, 0.125, 0.3134], ["P", 0.875, 0.375, 0.3134], ["P", 0.625, 0.625, 0.3134], ["P", 0.875, 0.875, 0.3134], ["Ga", 0.0, 0.0, 0.2686], ["Ga", 0.25, 0.25, 0.2686], ["Ga", 0.0, 0.5, 0.2686], ["Ga", 0.25, 0.75, 0.2686], ["Ga", 0.5, 0.0, 0.2686], ["Ga", 0.75, 0.25, 0.2686], ["Ga", 0.5, 0.5, 0.2686], ["Ga", 0.75, 0.75, 0.2686], ["P", 0.125, 0.375, 0.2239], ["P", 0.375, 0.125, 0.2239], ["P", 0.125, 0.875, 0.2239], ["P", 0.375, 0.625, 0.2239], ["P", 0.625, 0.375, 0.2239], ["P", 0.875, 0.125, 0.2239], ["P", 0.625, 0.875, 0.2239], ["P", 0.875, 0.625, 0.2239], ["Ga", 0.0, 0.25, 0.1791], ["Ga", 0.25, 0.0, 0.1791], ["Ga", 0.0, 0.75, 0.1791], ["Ga", 0.25, 0.5, 0.1791], ["Ga", 0.5, 0.25, 0.1791], ["Ga", 0.75, 0.0, 0.1791], ["Ga", 0.5, 0.75, 0.1791], ["Ga", 0.75, 0.5, 0.1791], ["P", 0.125, 0.125, 0.1343], ["P", 0.375, 0.375, 0.1343], ["P", 0.125, 0.625, 0.1343], ["P", 0.375, 0.875, 0.1343], ["P", 0.625, 0.125, 0.1343], ["P", 0.875, 0.375, 0.1343], ["P", 0.625, 0.625, 0.1343], ["P", 0.875, 0.875, 0.1343], ["Ga", 0.0078, 0.9949, 0.0882], ["Ga", 0.2506, 0.2483, 0.087], ["Ga", 0.0042, 0.4929, 0.0898], ["Ga", 0.2492, 0.753, 0.0877], ["Ga", 0.5006, 0.0044, 0.0889], ["Ga", 0.7426, 0.2515, 0.088], ["Ga", 0.5005, 0.4987, 0.0879], ["Ga", 0.7574, 0.7402, 0.091], ["P", 0.1138, 0.3629, 0.0411], ["P", 0.3845, 0.1331, 0.0412], ["P", 0.1345, 0.8792, 0.0384], ["P", 0.3679, 0.6193, 0.0444], ["P", 0.6251, 0.3811, 0.0389], ["P", 0.8642, 0.1107, 0.047], ["P", 0.6283, 0.8661, 0.0487], ["P", 0.882, 0.6153, 0.0453], ["Ga", 0.9747, 0.232, 0.9988], ["Ga", 0.2942, 0.9868, 0.9941], ["Ga", 0.0033, 0.7391, 0.9991], ["Ga", 0.2282, 0.5053, 0.9989], ["Ga", 0.4799, 0.2808, 0.9914], ["Ga", 0.795, 0.9346, 0.0097], ["Ga", 0.5012, 0.7469, 0.0053], ["Ga", 0.783, 0.4767, 0.9954], ["N", 0.502, 0.5412, 0.7893], ["O", 0.8696, 0.0958, 0.6388], ["Sc", 0.9204, 0.4253, 0.912], ["O", 0.2183, 0.7376, 0.4918], ["Sc", 0.1869, 0.8347, 0.6128], ["Mg", 0.5152, 0.6283, 0.7275], ["O", 0.3256, 0.2255, 0.5865], ["O", 0.2682, 0.8065, 0.9095], ["O", 0.6311, 0.611, 0.4729], ["O", 0.8702, 0.8182, 0.7183], ["Sc", 0.6939, 0.6853, 0.6378], ["Sc", 0.1921, 0.9044, 0.8573], ["Sc", 0.2116, 0.1417, 0.5405], ["O", 0.3694, 0.4593, 0.6122], ["O", 0.5105, 0.4946, 0.8724], ["Sc", 0.6554, 0.9591, 0.8603], ["O", 0.9033, 0.9891, 0.796], ["Sc", 0.7096, 0.2043, 0.9055], ["Sc", 0.3803, 0.4124, 0.7573], ["Sc", 0.924, 0.8624, 0.6555], ["N", 0.7053, 0.0676, 0.7187], ["Sc", 0.8938, 0.3971, 0.8111], ["O", 0.7476, 0.5083, 0.8127], ["Sc", 0.9847, 0.5855, 0.6356], ["Sc", 0.1642, 0.3948, 0.8568], ["Sc", 0.6851, 0.8755, 0.7326], ["O", 0.0108, 0.5142, 0.8546], ["Sc", 0.0861, 0.3663, 0.7171], ["N", 0.8324, 0.3031, 0.8715], ["O", 0.3294, 0.7626, 0.6571], ["O", 0.2742, 0.9746, 0.5636], ["O", 0.5724, 0.6661, 0.5834], ["Sc", 0.7394, 0.97, 0.5098], ["Sc", 0.8574, 0.6383, 0.7394], ["O", 0.9992, 0.5485, 0.5028], ["O", 0.4029, 0.9016, 0.4733], ["O", 0.7365, 0.7809, 0.8654], ["O", 0.2432, 0.4873, 0.8018], ["Sc", 0.6582, 0.2119, 0.56], ["O", 0.3836, 0.0279, 0.7403], ["O", 0.0258, 0.1135, 0.9597], ["O", 0.3491, 0.4003, 0.9744], ["O", 0.0516, 0.6679, 0.5754], ["Sc", 0.325, 0.1751, 0.705], ["O", 0.844, 0.7542, 0.6064], ["O", 0.8559, 0.3529, 0.4777], ["Sc", 0.3709, 0.6007, 0.8367], ["Sc", 0.0837, 0.0915, 0.6514], ["Mg", 0.3588, 0.0665, 0.6098], ["O", 0.8328, 0.2499, 0.5644], ["Sc", 0.921, 0.4063, 0.5423], ["Sc", 0.4493, 0.8132, 0.9164], ["O", 0.572, 0.7111, 0.9511], ["Sc", 0.9241, 0.1427, 0.8401], ["Sc", 0.4154, 0.6361, 0.6171], ["Sc", 0.4279, 0.9071, 0.7903], ["O", 0.0892, 0.07, 0.8704], ["Sc", 0.8891, 0.6907, 0.5449], ["O", 0.0747, 0.1801, 0.585], ["Sc", 0.1515, 0.6719, 0.903], ["O", 0.437, 0.3121, 0.6944], ["O", 0.6641, 0.8552, 0.6649], ["N", 0.123, 0.4938, 0.6691], ["Mg", 0.7469, 0.7204, 0.9328], ["O", 0.8319, 0.5915, 0.6745], ["O", 0.9356, 0.2717, 0.697], ["O", 0.0714, 0.7516, 0.6581], ["O", 0.4872, 0.8098, 0.7351], ["O", 0.0557, 0.2659, 0.8168], ["Sc", 0.6362, 0.662, 0.8176], ["O", 0.8209, 0.0305, 0.886], ["O", 0.9822, 0.4909, 0.7588], ["O", 0.6132, 0.1467, 0.8522], ["O", 0.296, 0.0704, 0.9405], ["O", 0.2951, 0.7136, 0.574], ["O", 0.5188, 0.2851, 0.7812], ["O", 0.0324, 0.946, 0.6076], ["O", 0.4343, 0.5088, 0.5046], ["O", 0.3225, 0.2493, 0.4996], ["Sc", 0.172, 0.6036, 0.5329], ["O", 0.7927, 0.5364, 0.5538], ["O", 0.8605, 0.3342, 0.9713], ["Sc", 0.3736, 0.3728, 0.5452], ["O", 0.5608, 0.5641, 0.6633], ["O", 0.243, 0.2616, 0.755], ["O", 0.6889, 0.6949, 0.7555], ["N", 0.8758, 0.8389, 0.9687], ["O", 0.8096, 0.2246, 0.7856], ["O", 0.5649, 0.3722, 0.5617], ["O", 0.9676, 0.4107, 0.6076], ["Mg", 0.3298, 0.8381, 0.5278], ["Sc", 0.5949, 0.4045, 0.8235], ["Sc", 0.8979, 0.8439, 0.8419], ["O", 0.4014, 0.8645, 0.9806], ["Sc", 0.6724, 0.0531, 0.652], ["O", 0.1294, 0.1265, 0.4779], ["O", 0.35, 0.0124, 0.841], ["O", 0.664, 0.2507, 0.6313], ["Sc", 0.2176, 0.1473, 0.8127], ["N", 0.6379, 0.1216, 0.4855], ["O", 0.9164, 0.0152, 0.508], ["Sc", 0.8771, 0.1212, 0.7334], ["O", 0.1382, 0.7263, 0.7459], ["O", 0.807, 0.5547, 0.9419], ["O", 0.9447, 0.7319, 0.7954], ["O", 0.1893, 0.4278, 0.5528], ["Sc", 0.1582, 0.1787, 0.9187], ["O", 0.7889, 0.7912, 0.5003], ["O", 0.2063, 0.719, 0.8357], ["Sc", 0.6323, 0.1457, 0.7795], ["Sc", 0.179, 0.3689, 0.6176], ["Sc", 0.4094, 0.9132, 0.6875], ["Sc", 0.6093, 0.5444, 0.5366], ["Sc", 0.0977, 0.6146, 0.7971], ["O", 0.541, 0.9664, 0.9079], ["O", 0.0136, 0.0064, 0.7048], ["O", 0.0272, 0.8276, 0.8872], ["Sc", 0.2128, 0.6476, 0.6949], ["O", 0.1771, 0.2435, 0.6696], ["O", 0.1596, 0.9679, 0.7934], ["O", 0.352, 0.5534, 0.7168], ["O", 0.4771, 0.7642, 0.8422], ["O", 0.7186, 0.0307, 0.5707], ["Sc", 0.0348, 0.8812, 0.7554], ["O", 0.1157, 0.6226, 0.9688], ["O", 0.4895, 0.0439, 0.6495], ["Sc", 0.5184, 0.3847, 0.6444], ["O", 0.2492, 0.9997, 0.6564], ["N", 0.532, 0.2525, 0.9328], ["O", 0.2696, 0.5288, 0.8913], ["O", 0.6078, 0.9549, 0.7946], ["Mg", 0.9609, 0.9682, 0.9274], ["Sc", 0.4298, 0.1193, 0.8934], ["Sc", 0.4022, 0.3949, 0.9104], ["O", 0.0858, 0.3478, 0.9174], ["Sc", 0.9216, 0.075, 0.5733], ["Sc", 0.8506, 0.2847, 0.6369], ["N", 0.2976, 0.2569, 0.8707]]}, "definitions": "The barrier for holes is the channel's valence edge less the insulator's, and that for electrons is the insulator's conduction edge less the channel's. By our own rule, the glass's valence edge passes over one filled level for every 20 anions, which in oxides usually puts it 0.2 to 0.7 eV under the highest, and with nitrogen can put it further. Its conduction edge passes over up to as many empty levels that are spread over fewer than ten atoms.", "run_times": ["r²SCAN and HSE06 on the channel's crystal in our DFT code (8 atoms): 15 s on 16 vCPUs (AMD EPYC).", "melt, quench and vibrations of the glass with PET-MAD, 6 runs (114 atoms): 1,962 to 2,820 s each on 4 vCPUs (AMD EPYC).", "r²SCAN relaxation of the glass in our DFT code, 6 runs (114 atoms): 216 to 716 s each on 16 vCPUs (Intel Xeon).", "levels of the glass in our DFT code, once with HSE06 and twice with dielectric-dependent PBE0, 6 runs (114 atoms): 264 to 464 s each on 16 vCPUs (AMD EPYC).", "melt and quench of the insulator on the channel with PET-MAD, 10 runs (226 atoms): 591 to 1,302 s each on 16 vCPUs (AMD EPYC, Intel Xeon).", "r²SCAN relaxation of the stack in our DFT code, 10 runs (226 atoms): 147 to 537 s each on 16 vCPUs (Intel Xeon)."]}